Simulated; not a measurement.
{"formula": "C20H10BF2N3S4", "space_group": "P-1", "property": "point defect", "of": {"defect": "N vacancy", "site": ["N", "2i", 0.2621, 0.8568, 0.2806]}, "method": {"name": "DD-RSH-CAM supercell at one k-point, with the atoms held where r²SCAN+rVV10 left them after a search in PBEsol, and corrected for its size", "program": "VASP 6.6.1, with our DFT code for the band gap and the permittivities, and pydefect 0.10.1 for the correction", "known_error": "Seven anion vacancies' levels were 0.2 eV from measured ones on average."}, "notes": ["Charges from +3 to −1 were calculated, in a supercell of 160 atoms whose images lie 12.6 Å apart. There, at one mean-value k-point, away from Γ, VASP relaxed 19 defect structures with PBEsol, and then, with r²SCAN+rVV10, the best at each charge that the defect held. A relaxation stops, often at its first step in the second functional, once it is predicted to gain under 4 meV more in the first or 8 meV in the second, and that gain is counted. One that runs out of steps may have up to 50 meV left. The size correction (after Kumagai and Oba) uses a static permittivity of 3.0 to 4.6 by axis. Of three sites it is on the one that is lowest at a charge of +1, by 0.10 and 1.35 eV in PBEsol. Its other charges were started only there, and on another site its levels may differ."], "caution": "Some of these results are doubtful; see the notes after them.", "structure": {"cell": {"a": 7.409, "b": 11.928, "c": 11.904, "alpha": 64.96, "beta": 84.01, "gamma": 77.34}, "sites": [["C", "2i", 0.049, 0.4396, 0.2525], ["C", "2i", 0.0779, 0.3853, 0.1658], ["C", "2i", 0.1231, 0.293, 0.0117], ["C", "2i", 0.2055, 0.4762, 0.2662], ["C", "2i", 0.2123, 0.9823, 0.7259], ["C", "2i", 0.2243, 0.1115, 0.6675], ["C", "2i", 0.2325, 0.5267, 0.3531], ["C", "2i", 0.2409, 0.3395, 0.5668], ["C", "2i", 0.2458, 0.4682, 0.4829], ["C", "2i", 0.2586, 0.9805, 0.2328], ["C", "2i", 0.2553, 0.3805, 0.1131], ["C", "2i", 0.2627, 0.931, 0.8476], ["C", "2i", 0.2793, 0.6564, 0.4268], ["C", "2i", 0.2842, 0.0379, 0.3081], ["C", "2i", 0.2887, 0.7834, 0.4037], ["C", "2i", 0.2813, 0.328, 0.0245], ["C", "2i", 0.2809, 0.1565, 0.7462], ["C", "2i", 0.2877, 0.2857, 0.69], ["C", "2i", 0.3149, 0.9636, 0.4339], ["C", "2i", 0.3161, 0.835, 0.4837], ["H", "2i", 0.0777, 0.5492, 0.6955], ["H", "2i", 0.0991, 0.2519, 0.9507], ["H", "2i", 0.1664, 0.9295, 0.6833], ["H", "2i", 0.2341, 0.0318, 0.1343], ["H", "2i", 0.2686, 0.8353, 0.9155], ["H", "2i", 0.2817, 0.1383, 0.2683], ["H", "2i", 0.3286, 0.3388, 0.7342], ["H", "2i", 0.3384, 0.0067, 0.4935], ["H", "2i", 0.34, 0.7749, 0.5811], ["H", "2i", 0.4074, 0.3165, 0.9728], ["B", "2i", 0.2491, 0.7742, 0.205], ["N", "2i", 0.2558, 0.6471, 0.3195], ["N", "2i", 0.2621, 0.8568, 0.2806], ["N", "2i", 0.2751, 0.5518, 0.5272], ["S", "2i", 0.0567, 0.6759, 0.8946], ["S", "2i", 0.1838, 0.2305, 0.5207], ["S", "2i", 0.324, 0.0375, 0.8917], ["S", "2i", 0.3892, 0.4442, 0.1715], ["F", "2i", 0.0902, 0.8173, 0.1383], ["F", "2i", 0.403, 0.7764, 0.1278]], "relaxed_in": "r²SCAN+rVV10", "starting_structure": "a measured one from the Crystallography Open Database"}, "values": {"stable_charges": null, "transition_levels": null}, "ground_state": {"method": "r²SCAN+rVV10", "program": "our DFT code", "energy_above_hull_meV_per_atom": 246, "magnetic_order": "none"}, "notes_on_the_results": {"notes": ["VASP then ran DD-RSH-CAM on three of the defect's structures and on the perfect cell, with the atoms held. Those are the states that were stable in r²SCAN or might become so, and the hybrid hasn't tested any other charge. The valence-band top is the perfect cell's highest level, moved by r²SCAN's step from its k-point to the true top, and the gap of 3.5 eV is DD-RSH-CAM's by our DFT code. DD-RSH-CAM's share of exact exchange falls from 100% at short range to 29% at long range, which is the inverse of the crystal's electronic permittivity, and is half way between at 0.4 Å.", "Its levels in DD-RSH-CAM aren't settled, since at a charge of +1 a carrier has a wide orbital, which in so small a cell gains up to 0.4 eV too much by exchange with itself.", "Counting from the valence-band top, the study from r²SCAN+rVV10's energies, in HSE06's gap of 2.4 eV, has (0/−1) at 1.10 eV. That puts (0/−1) 1.30 eV below HSE06's conduction-band bottom.", "These further numbers aren't settled. By DD-RSH-CAM's own states, at +1, 0 and −1, (+1/0) lies 0.00 eV above the valence-band top, and (0/−1) lies 1.57 eV above the valence-band top. The energy of so spread a hole depends on the cell. At its one k-point, the perfect crystal's highest filled level lies 0.02 eV below the valence-band top, and the hole gains up to 0.41 eV by exchange with itself.", "The remaining notes are on the crystal's structure and ground state.", "In our tests on crystals of molecules, so narrow a gap in r²SCAN+rVV10 was typically 25 to 40% narrower than HSE06's, which may itself be too narrow."]}, "run_times": {"this_property": ["Our DFT code, r²SCAN DFPT permittivity and Born charges with their ground state (80 atoms, 24 k-points, further k-points of its own for the field's response): 2.3 min on 16 vCPUs (Intel Xeon).", "Our DFT code, RPA@r²SCAN dielectric matrix at one q-point with its ground state (80 atoms, 2 k-points, 3,879 empty bands, 100 eV screening cutoff): 12 min on 16 vCPUs (Intel Xeon).", "Our DFT code, DD-RSH-CAM single point (80 atoms, 8 k-points): 4.1 min on 32 vCPUs (AMD EPYC).", "Our DFT code, DD-RSH-CAM's screened stand-in single point with band energies (80 atoms, 8 k-points, bands at 2 k-points): 7.9 min on 32 vCPUs (Intel Xeon).", "Our DFT code, r²SCAN single point, 2 runs (80 atoms): 18 s (45 k-points) and 25 s (12 k-points) on 16 vCPUs.", "Our DFT code, r²SCAN single point with band energies, 3 runs (80 atoms): from 16 s (24 k-points, bands at 4 k-points) to 48 s (12 k-points, bands at 45 k-points) on 16 vCPUs, summing to 1.7 min.", "Our DFT code, HSE06 single point with band energies (80 atoms, 8 k-points, bands at 2 k-points): 6.6 min on 32 vCPUs (Intel Xeon).", "Our DFT code, r²SCAN DFPT Γ-point phonons, permittivity and Born charges with their ground state (80 atoms, 24 k-points, further k-points of its own for the field's response): 16 min on 16 vCPUs (Intel Xeon).", "pydefect, finite-size charge corrections, 22 runs: 2 to 5 s each on 4 vCPUs, summing to 58 s.", "Its runs, timed or not, include those on the perfect crystal, and the semilocal search for the defect's structures."]}}